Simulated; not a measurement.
{"formula": "CaFeF5", "space_group": "P2_1/c", "property": "pair of antisites", "of": {"defect": "Ca and Fe on each other's sites", "charge": 0}, "method": {"name": "r²SCAN+U (U = 2.5 eV on Fe) supercell, relaxed in a fixed cell", "program": "dft", "known_error": "It wasn't checked against measurement; in our tests larger cells changed it by up to 0.52 eV, and may change it by more where the two atoms aren't neighbours or leave their sites."}, "notes": ["Two nearby atoms of unlike elements, from among Ca and Fe, were exchanged in an antiferromagnetic supercell of 84 atoms that repeats every 10.1 Å, and all atoms were relaxed in the fixed cell.", "Only the neutral defect was calculated, though in a crystal with a gap a charged one may cost less.", "The remaining notes are on the crystal's structure and ground state.", "In our tests on five chlorides and bromides, the gap in r²SCAN with a U was up to 1.5 eV too narrow. We have tested no fluoride, whose gap may be several eV too narrow.", "r²SCAN+U can choose the wrong magnetic order, or give one to a crystal that really has none."], "caution": "Some of these results are doubtful; see the notes after them.", "values": {"energy_to_exchange_two_nearby_atoms_eV": 1.6}, "structure": {"cell": {"a": 5.494, "b": 10.118, "c": 7.601, "beta": 109.79}, "sites": [["Ca", "4e", 0.0308, 0.02, 0.2549], ["Fe", "4e", 0.3934, 0.2457, 0.6], ["F", "4e", 0.104, 0.1196, 0.5551], ["F", "4e", 0.1434, 0.1117, 0.0037], ["F", "4e", 0.3254, 0.64, 0.3615], ["F", "4e", 0.3467, 0.2023, 0.3371], ["F", "4e", 0.3867, 0.6004, 0.8089]], "relaxed_in": "r²SCAN+U (U = 2.5 eV on Fe)", "starting_structure": "a measured one from the Crystallography Open Database"}, "ground_state": {"method": "r²SCAN+U", "program": "dft", "energy_above_hull_meV_per_atom": 15, "magnetic_order": "antiferromagnetic"}, "notes_on_the_results": {"notes": ["The cheapest pair is Ca–Fe (4.01 Å), whose exchange takes 1.60 eV.", "The mean distance to the atoms that were nearest to each site goes from 2.33 to 2.14 Å with Fe on Ca's site (7 F, which end at 1.84 to 3.14 Å) and from 1.94 to 2.21 Å with Ca on Fe's site (6 F, which end at 2.09 to 2.28 Å). Those atoms are each site's nearest before the swap, and needn't be so afterwards. The distances that shorten by 0.4 Å or more, to under 3.6 Å, are 1 F–Fe from 4.14 to 3.58 Å, 1 F–F from 3.11 to 2.62 Å, 1 F–F from 3.58 to 2.72 Å, 3 F–F from 3.27 to 2.80 Å, 2 F–F from 3.49 to 2.99 Å, 1 F–F from 3.59 to 3.05 Å and 2 more, which may include new bonds. In all, 2 F move by 0.6 to 0.7 Å.", "The exchanged atoms' moments: Fe +4.0 μB, against −4.0 on its own site. Each is counted in a sphere whose size follows the atom's shortest bond, so part of a change can come from that. It has a net moment of 10.00 μB. The crystal's gap in r²SCAN+U is 3.75 eV, and the swap leaves 3.0 empty states in it, about 3.2 eV above the valence band. Further empty levels lie down to about 0.3 eV under the conduction band.", "With a U, electrons can settle in several states. Those beside the swap weren't fully searched, and no start moved an electron between atoms, so a lower state may have been missed.", "A learned potential (PET-OMat) gave DFT its first guesses, and found no other low minimum by pushing the atoms around this pair, leaving aside any in which it goes back. Also relaxed: Ca–Fe (4.06 Å), 0.07 eV higher; Ca–Fe (3.95 Å) from its first guess, 0.35 eV higher; Ca–Fe (3.54 Å), 0.37 eV higher; Ca–Fe (3.95 Å) from a pushed guess, 0.43 eV higher."]}, "run_times": {"this_property": ["The learned potential PET-OMat, relaxations of a supercell with an antisite pair (84 atoms, 4 defect positions): 2.0 min on 16 vCPUs (AMD EPYC).", "r²SCAN+U relaxation in a fixed cell, 11 runs (84 atoms, 6 k-points, spin-polarised): from 48 s (4 steps) to 1.7 min (5 steps) on 16 vCPUs, summing to 12 min.", "r²SCAN+U single point, 9 runs (spin-polarised): from 29 s (28 atoms, 48 k-points) to 91 s (84 atoms, 16 k-points) on 16 vCPUs (AMD EPYC), summing to 7.1 min.", "r²SCAN+U single point (28 atoms, 18 k-points, spin-polarised): 40 s on 4 vCPUs (AMD EPYC).", "Together these used 5.8 vCPU-hours.", "Its runs, timed or not, include those on the perfect crystal."]}}